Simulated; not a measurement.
{"step": "cyclo[CCHCHCHCHCH]* + O* → cyclo[CCCHCHCHCH]* + OH*", "face": "Ir(211)", "about": "Part of a network of reactions for the thermal atomic layer deposition of Ir on itself. The slab was cut from the crystal at rev-vdW-DF2's lattice (a = 3.859 Å), and is 8.5 Å thick, with its lowest 50% of atoms held. It has (111) terraces three atoms wide, between (100) steps. In rev-vdW-DF2's tests of this slab with Cl, CO and an adatom, a finer k-mesh than the energies' moved an energy of adsorption by up to 0.008 eV (0.4%), a wider cell (where the site was the same) by 0.009 eV (0.5%), and more held layers by 0.02 eV (1.2%), where the percentages are of those energies' mean size.", "method": "Plane-wave PAW DFT in our DFT code. rev-vdW-DF2 made the structures and vibrations, from starts that learned potentials proposed, and r²SCAN+rVV10, optB88-vdW and RPBE are single points on those structures. optB88-vdW is close kin to rev-vdW-DF2, so their agreement shows little, and RPBE has no dispersion, so it binds large fragments too weakly. A star marks what is adsorbed. Each fragment is alone in its cell on a clean face, where a film that grows is crowded and rough. Energies are electronic, with no zero-point energy unless they say so. The slab is Ir72, with its lowest 36 atoms held, in a cell of 1.09 nm² by 25 Å, with a dipole correction. Its k-mesh is 2×2 shifted for structures and 3×3 shifted for energies, which are extrapolated from a Gaussian smearing of 0.2 eV. Each energy had a search for lower electronic states. rev-vdW-DF2's also tested for a magnet, and the other methods have spin only where it found one. Wavenumbers are with the slab held still, so by the reduced mass the stretch of a bond to one of its atoms is too low, by up to about half where that atom is much the lighter. Reactants and products are each at their lowest found, and apart, from runs that aren't among those timed here. Atoms count as bonded within 1.22 times the sum of their covalent radii plus 0.1 Å, and hollows of different stacking aren't told apart.", "search": "The learned potential PET-MAD began 18 scans and 40 guesses with the bonds half made, and refined the lowest, which it also tried at 24 other places. Another learned potential climbed from 32 copies of the lowest tops. DFT tried 3 of the lowest paths, and a lower one may exist. Moves between sites and conformers are taken to be faster than the step. One calculator jumped between all these structures, which is the likely cause of any warning on its trajectory's energy.", "known_errors": ["Against 15 barriers of small molecules on Ru, Rh, Ir and NiAl, derived from measurements (three are those of functionals that match molecular beams, one of them RPBE), the mean absolute error was 0.41 eV (46% of the mean size) in rev-vdW-DF2, 0.50 (55%) in r²SCAN+rVV10, 0.35 (39%) in optB88-vdW and 0.16 (18%) in RPBE. On average rev-vdW-DF2 put the 7 from the gas 0.56 eV (77%) too low, the 5 splittings on the surface 0.29 eV (31%) too low and the 3 recombinations 0.28 eV (22%) too high. In rev-vdW-DF2, 29 differences between them of over 0.2 eV (0.87 on average) were 58% off, and 86% had the right sign. So rev-vdW-DF2 missed our pass mark (0.2 eV and 25%, with differences under 50% off and 85% right in sign). RPBE met it. Trends between faces are barely tested. No measured case had a halogen, a precursor or a large ligand, or was on Mo or a silicide.", "A random 162 steps were searched again on PET-MAD alone, about three times as hard and from another seed. In rev-vdW-DF2 its top was over 0.1 eV lower (about 14% of a typical barrier) in 24, and that much higher in 11. Only 10 of the lower ones were converged saddles that lead to the products, and those were at most 0.5 eV lower.", "As a test of the program alone, VASP made r²SCAN+rVV10 single points on the same structures for 1099 steps of smaller fragments without spin. Its barriers differed from our DFT code's by a mean 0.004 eV (0.6% of their mean size), and by at most 0.03."], "outcome": "The top is a saddle that was converged on DFT's forces, with a negative curvature along its mode. DFT relaxations from its two sides gave the structures before and after it. Those could stop at 0.05 eV/Å, so either may be a shelf and no true minimum.", "top_above_the_reactants_eV": {"rev-vdW-DF2": 1.6, "r²SCAN+rVV10": 1.88, "optB88-vdW": 1.57, "RPBE": 1.63, "range": "0.31 eV, 19% of their mean size (0.31 eV without RPBE)"}, "reaction_energy_eV": {"rev-vdW-DF2": 0.32, "r²SCAN+rVV10": 0.37, "optB88-vdW": 0.26, "RPBE": 0.03, "range": "0.34 eV, 139% of their mean size (0.11 eV without RPBE)", "signs": "too near zero to tell"}, "rates": {"about": "By transition-state theory, at kT/h over the highest in free energy of the top and the two sides, with no tunnelling, diffusion or count of equivalent paths. Where two fragments meet, a constant is per site, and is to be multiplied by both coverages. The adsorbate's atoms vibrate harmonically on a rigid slab, with imaginary modes and those under 50 cm⁻¹ raised to that, which understates the entropy of what is loosely bound.", "°C": [200, 300, 400], "forward": {"rev-vdW-DF2_zero_point_change_to_the_top_eV": -0.18, "rev-vdW-DF2_prefactor_over_the_top_at_300_°C_per_s": "7.4e+12", "log10_rate_constant_per_s": {"rev-vdW-DF2": [-2.4, 0.3, 2.3], "r²SCAN+rVV10": [-5.3, -2.1, 0.2], "optB88-vdW": [-2.0, 0.7, 2.6], "RPBE": [-2.6, 0.1, 2.1], "range": [3.3, 2.8, 2.4], "range_without_RPBE": [3.3, 2.8, 2.4]}}, "backward": {"rev-vdW-DF2_zero_point_change_to_the_top_eV": -0.2, "rev-vdW-DF2_prefactor_over_the_top_at_300_°C_per_s": "2.3e+12", "log10_rate_constant_per_s": {"rev-vdW-DF2": [0.8, 2.9, 4.3], "r²SCAN+rVV10": [-1.6, 0.9, 2.6], "optB88-vdW": [0.5, 2.6, 4.1], "RPBE": [-2.6, 0.1, 1.9], "range": [3.4, 2.8, 2.4], "range_without_RPBE": [2.4, 2.0, 1.7]}}}, "in_rev-vdW-DF2": {"apart": {"cyclo[CCHCHCHCHCH]*": "C to 1 Ir (×5); C to 2 Ir", "O*": "O to 2 Ir", "cyclo[CCCHCHCHCH]*": "C to 2 Ir (×2); C to 1 Ir (×2)", "OH*": "O to 2 Ir"}, "along_the_path": {"before": {"eV_against_the_top_on_the_structures_mesh": -1.25, "parting_C2–H3_Å": 1.1, "forming_H3–O12_Å": 2.82, "bonded": "C to 2 Ir; C to 1 Ir (×5); O to 2 Ir"}, "top": {"eV_against_the_top_on_the_structures_mesh": 0.0, "parting_C2–H3_Å": 1.45, "forming_H3–O12_Å": 1.27, "bonded": "C to 2 Ir; C to 1 Ir (×4); O to 2 Ir"}, "after": {"eV_against_the_top_on_the_structures_mesh": -1.0, "parting_C2–H3_Å": 3.34, "forming_H3–O12_Å": 0.98, "bonded": "C to 2 Ir; C to 1 Ir (×5); O to 2 Ir"}}, "at_the_top": {"bonds_to_the_slab_Å": {"C1–Ir(s)": [2.15, 2.2], "C2–Ir(s)": [2.08], "C6–Ir(s)": [2.32], "C8–Ir(s)": [2.16], "C10–Ir(s)": [2.27], "O12–Ir(s)": [2.02, 2.06]}, "own_bonds_Å": {"C1–C2": 1.47, "C2–C4": 1.42, "C4–C6": 1.44, "C6–C8": 1.47, "C1–C10": 1.48, "C8–C10": 1.45}, "bader_charge_e": -0.91, "bader_charges_e": {"C1": -0.19, "C2": -0.26, "C4": -0.02, "C6": -0.09, "C8": -0.09, "C10": -0.07, "O12": -0.86}, "work_function_eV": {"clean": 5.53, "with_it": 4.93}, "d_band_centre_of_the_bonded_atoms_when_clean_eV": -2.05, "largest_move_of_a_slab_atom_Å": 0.23, "wavenumbers_cm-1": "1621i 122 175 227 245 299 337 341 383 428 499 517 569 585 637 735 784 843 859 868 921 936 985 1089 1107 1162 1204 1270 1313 1319 1351 1386 2992 3002 3053 3057", "structure_Å": "C1 0.00 0.00 0.68; C2 -0.68 1.26 1.03; H3 0.09 2.40 1.48; C4 -2.03 1.21 1.48; H5 -2.57 2.15 1.64; C6 -2.68 -0.01 1.84; H7 -3.52 0.06 2.55; C8 -1.82 -1.20 1.96; H9 -2.05 -1.91 2.75; C10 -0.49 -1.20 1.38; H11 0.24 -1.94 1.74; O12 0.82 3.43 1.52; Ir(s) -0.64 -0.43 -1.38; Ir(s) 1.76 0.37 -0.51; Ir(s) -0.32 2.18 -0.80; Ir(s) -4.14 -0.46 0.08; Ir(s) -2.04 -2.23 0.07; Ir(s) 0.00 4.67 0.09; Ir(s) 2.16 2.99 0.07"}}, "run_times": ["a search for a fragment's poses with the learned potential PET-MAD (83 atoms): 599 s on 16 vCPUs (AMD EPYC).", "a search for a step's saddles with the learned potential PET-MAD (84 atoms): 1,423 s on 16 vCPUs (Intel Xeon).", "rev-vdW-DF2 search for a saddle and its ends in our DFT code, with the learned potential PET-MAD choosing the steps, 2 runs (84 atoms): 965 to 1,024 s each on 16 vCPUs (Intel Xeon).", "rev-vdW-DF2 relaxation of a slab in our DFT code (72 atoms): 37 s on 16 vCPUs (AMD EPYC).", "rev-vdW-DF2 single point on a slab in our DFT code, with a search for lower electronic states, 3 runs (72 to 84 atoms): 23 to 432 s each on 16 vCPUs (AMD EPYC).", "r²SCAN+rVV10 single point on a slab in our DFT code, with a search for lower electronic states, 2 runs (72 to 84 atoms): 120 to 221 s each on 16 vCPUs (AMD EPYC).", "optB88-vdW single point on a slab in our DFT code, with a search for lower electronic states, 2 runs (72 to 84 atoms): 48 to 93 s each on 16 vCPUs (AMD EPYC, Intel Xeon).", "RPBE single point on a slab in our DFT code, with a search for lower electronic states, 2 runs (72 to 84 atoms): 37 to 71 s each on 16 vCPUs (AMD EPYC, Intel Xeon).", "searches for saddles and their ends with a learned potential, and not DFT (84 atoms): 18 s on one shared H100.", "rev-vdW-DF2 force constants of an adsorbate by finite differences in our DFT code, 2 runs (84 atoms): 634 to 1,603 s each on 16 vCPUs (AMD EPYC, Intel Xeon)."]}